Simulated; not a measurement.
{"material": "amorphous SiO₂/largely crystalline HfO₂ with an oxide layer of 75% Nb and 25% Mo", "family": "dipole layers between amorphous silica and largely crystalline hafnia", "design": {"dopant": "Mo", "codopant": "Nb", "share": 75}, "added_cations_1e14_per_cm2": {"Mo": 1.81, "Nb": 5.44}, "method": "Learned potentials made this structure. NEP89 quenched the two films, and PET-MAD relaxed them, and then, with every mass set to 25 u, melted the middle of the stack at 5000 K, held it at 3200 K for 4.5 ps, cooled it to 1400 K in 9 ps and then to 100 K, and relaxed it. r²SCAN at 500 eV (PAW, Γ point, dipole correction) then relaxed it for up to 12 steps, towards 0.12 eV/Å. Atoms tagged 0 stayed where the potentials put them, and those tagged 2 moved as one body. The undoped stacks' and crystalline oxides' values were calculated beforehand in the DFT code, with the same PAW files. A threshold shift is the vacuum step of a blank, which is the same stack with a layer of HfO₂, less this stack's.", "check_against_measurements": "This method missed its check: for six elements, differences between mean shifts were 0.32 V off, where 0.25 was allowed and predicting no change gives 0.44. That supports a large change's direction, and not its size. The other quantities are unchecked. No measured shift was compared for Mo. No measured shift was compared for Nb.", "limits": "There is no silicon channel, gate metal or fixed charge, and the layer was put at the interface by hand. The potentials have no explicit long-range electrostatics. PET-MAD's energies favour large dipoles more than r²SCAN's do, so it probably exaggerates differences between layers. The slab's free faces can set its gap. The melt's height is fixed by an assumed volume for each oxide, which the added thickness mostly repeats.", "note": "This is one small glass. Its step scatters from glass to glass by 0.6 to 1.2 V, depending on the layer, so only the mean of many is a prediction. A state's shares are as the DFT code divides it among the atoms, and another division would give other shares.", "zero_of_the_shifts": "The blank only adds HfO₂ to HfO₂, which should shift nothing, yet its vacuum step lies 0.26 ± 0.05 V from that of the stack with no layer, for an unknown cause. So the zero of these shifts is unsure by about that much, and those from the blank were mostly more negative than the measured ones. This layer's mean shift is negative from the blank and positive from the stack with no layer, so the calculation doesn't show which way it moves a threshold.", "threshold_shift_of_all_cells_V": {"mean": -0.178, "standard_error": 0.065, "cells": 124, "mean_from_the_stack_with_no_layer": 0.084}, "r2SCAN": {"vacuum_step_hafnia_less_silica_eV": -2.398, "slab_gap_eV": 2.48, "highest_filled_state_shares": {"O": 0.96, "Si": 0.01, "Hf": 0.01, "Nb": 0.02, "Mo": 0.0}, "lowest_empty_state_shares": {"O": 0.35, "Si": 0.01, "Hf": 0.0, "Nb": 0.1, "Mo": 0.53}, "threshold_shift_V": 0.758, "largest_force_left_eV_per_angstrom": 0.092, "dopants": {"Mo": {"effective_coordination_number": 4.05, "oxygen_bond_angstrom": 1.793, "share_of_its_oxygens_on_Si": 0.33, "share_of_its_oxygens_on_Hf": 0.22}, "Nb": {"effective_coordination_number": 4.55, "oxygen_bond_angstrom": 1.909, "share_of_its_oxygens_on_Si": 0.19, "share_of_its_oxygens_on_Hf": 0.65}}, "Si_O_Si_bridges": 44, "oxygens_on_one_Si": 8, "O_O_bonds": 0}, "HSE06_on_that_structure": {"vacuum_step_hafnia_less_silica_eV": -2.58, "slab_gap_eV": 3.529}, "structure_from_the_learned_potentials": {"cell_angstrom": [10.5, 10.5, 30.0], "elements": "O O Si O Si O Si O O O O Si O Si O O Si O O O O O O Si O O O O Si O O O Si Si Si O O Si O O Si O Si O O Si Si O O Si O Si Si O Si Si O O O O O O O O O O O Si O O Si Si O O Hf Hf O O O Hf Hf O O O O Hf Hf O Hf O Hf Hf O O O O O O O Hf Hf O O O O O O O O O Hf Hf O O O Hf Hf O O Hf O Hf O O O O Hf O Hf Hf O Hf Hf O O O O O Hf O Hf O O O O Nb O Nb O Nb O Nb O O O O O O Nb Nb O O O O Mo O O Mo O O O O O", "tags": "00001100111011010101000000110000100001011011001110101111010001100100101011122122111212212221211121221111211112211212122221222111222112221212122111111111111111111111111111111", "positions_angstrom": [[2.664, 7.051, 7.481], [5.564, 3.476, 7.953], [6.219, 0.589, 6.983], [2.446, 10.055, 8.893], [4.119, 4.629, 14.608], [5.571, 8.57, 11.577], [6.163, 3.412, 6.452], [1.375, 8.033, 5.449], [8.214, 10.131, 10.322], [6.731, 6.719, 10.055], [9.856, 8.376, 11.67], [8.824, 4.387, 7.27], [5.62, 5.146, 18.418], [4.969, 4.332, 11.803], [7.292, 1.156, 8.095], [0.514, 5.739, 11.411], [5.41, 6.345, 5.959], [4.12, 7.242, 9.746], [6.736, 7.254, 5.65], [0.235, 10.238, 10.033], [0.376, 8.959, 7.7], [8.032, 5.595, 7.95], [9.531, 3.603, 8.511], [0.558, 3.048, 8.533], [3.46, 4.846, 8.531], [6.916, 9.828, 6.248], [5.738, 0.353, 10.254], [4.932, 10.174, 17.586], [0.179, 8.973, 6.102], [4.008, 6.889, 5.265], [3.392, 2.081, 8.553], [5.607, 4.732, 5.635], [0.087, 4.14, 11.344], [7.649, 8.38, 6.44], [3.836, 6.4, 8.408], [9.908, 4.815, 6.13], [5.872, 1.86, 5.986], [9.608, 9.916, 11.133], [5.21, 6.528, 7.557], [1.236, 7.84, 9.941], [7.845, 3.11, 11.842], [7.77, 8.082, 8.051], [5.366, 7.182, 10.8], [9.348, 6.78, 9.728], [9.162, 8.438, 5.803], [3.307, 0.58, 7.931], [7.933, 6.799, 8.996], [6.464, 3.869, 12.158], [8.964, 4.157, 11.318], [0.934, 4.253, 6.024], [8.461, 5.304, 14.425], [4.21, 3.451, 8.817], [7.228, 0.822, 9.758], [7.785, 9.765, 17.788], [1.097, 9.238, 9.113], [5.453, 10.21, 11.756], [0.987, 2.714, 5.403], [4.516, 3.576, 10.439], [1.383, 4.032, 7.554], [1.86, 5.415, 5.391], [4.829, 0.07, 7.679], [0.878, 3.339, 10.11], [7.665, 2.149, 10.553], [2.594, 0.757, 6.476], [7.766, 3.491, 6.471], [4.959, 5.956, 11.779], [0.278, 0.039, 5.595], [2.464, 6.873, 5.861], [0.627, 0.272, 17.943], [0.528, 1.597, 7.784], [0.008, 7.152, 10.765], [1.073, 1.298, 6.254], [7.85, 6.442, 20.902], [2.818, 6.083, 18.936], [2.727, 5.476, 20.874], [2.455, 8.651, 24.315], [0.985, 8.654, 22.921], [3.328, 3.753, 15.719], [8.956, 8.662, 22.714], [2.457, 1.649, 24.314], [4.801, 6.821, 18.916], [7.275, 10.354, 20.957], [10.372, 5.727, 19.33], [1.309, 10.402, 24.735], [10.005, 8.054, 17.268], [2.456, 5.147, 24.312], [10.373, 3.4, 23.199], [2.497, 8.85, 14.193], [7.71, 5.153, 24.299], [3.754, 6.9, 24.684], [5.119, 6.902, 23.209], [2.128, 8.94, 20.875], [3.753, 10.4, 24.689], [9.642, 0.975, 14.998], [1.319, 8.642, 19.092], [6.592, 1.518, 19.16], [8.956, 1.652, 22.716], [7.881, 4.688, 17.074], [0.988, 5.15, 22.916], [5.117, 10.401, 23.211], [8.012, 1.74, 20.614], [2.29, 8.12, 16.848], [0.806, 10.444, 21.152], [1.646, 1.03, 13.73], [3.702, 8.655, 22.728], [5.139, 3.38, 21.157], [1.549, 7.006, 21.28], [10.035, 3.195, 21.022], [4.812, 9.145, 14.962], [6.231, 8.652, 22.915], [5.12, 3.4, 23.208], [0.96, 6.847, 18.099], [7.76, 3.613, 19.637], [6.234, 1.65, 22.922], [2.818, 0.324, 16.085], [10.375, 6.902, 23.197], [7.786, 8.373, 20.896], [9.006, 6.905, 24.667], [6.563, 10.399, 24.733], [7.708, 8.653, 24.3], [8.959, 5.153, 22.714], [6.353, 3.29, 18.04], [1.309, 3.402, 24.735], [9.005, 10.404, 24.677], [3.705, 1.648, 22.728], [6.299, 8.215, 19.495], [5.678, 10.165, 19.438], [6.673, 2.475, 16.156], [7.711, 1.65, 24.304], [10.371, 10.404, 23.201], [3.754, 3.397, 24.684], [0.77, 1.734, 19.699], [2.633, 9.978, 17.897], [6.234, 5.153, 22.914], [6.564, 3.405, 24.73], [1.312, 6.899, 24.73], [2.599, 0.867, 19.456], [9.004, 3.403, 24.67], [6.273, 9.065, 16.482], [3.705, 5.147, 22.728], [8.998, 4.926, 20.429], [0.987, 1.652, 22.919], [6.565, 6.903, 24.728], [4.706, 0.451, 20.981], [0.403, 3.239, 12.646], [3.936, 2.239, 20.343], [3.441, 6.114, 14.601], [3.346, 0.157, 14.253], [4.424, 2.708, 18.635], [9.613, 9.564, 18.233], [4.064, 3.978, 13.125], [1.534, 3.71, 16.47], [6.516, 0.411, 12.747], [1.083, 2.968, 18.127], [9.368, 8.702, 19.875], [7.188, 10.352, 15.252], [3.98, 10.473, 12.396], [9.372, 1.023, 19.491], [6.74, 1.424, 14.501], [3.462, 7.813, 15.4], [9.847, 0.495, 12.332], [1.081, 5.486, 16.609], [4.457, 6.571, 20.956], [5.671, 4.92, 15.072], [7.337, 5.558, 15.646], [8.205, 2.422, 13.309], [3.754, 8.96, 19.519], [10.456, 1.654, 13.678], [0.507, 3.038, 15.191], [2.354, 3.34, 20.631], [4.837, 7.526, 16.941], [4.84, 1.378, 14.506], [7.308, 7.332, 15.946]]}, "structure_after_r2SCAN": {"cell_angstrom": [10.5, 10.5, 30.0], "elements": "O O Si O Si O Si O O O O Si O Si O O Si O O O O O O Si O O O O Si O O O Si Si Si O O Si O O Si O Si O O Si Si O O Si O Si Si O Si Si O O O O O O O O O O O Si O O Si Si O O Hf Hf O O O Hf Hf O O O O Hf Hf O Hf O Hf Hf O O O O O O O Hf Hf O O O O O O O O O Hf Hf O O O Hf Hf O O Hf O Hf O O O O Hf O Hf Hf O Hf Hf O O O O O Hf O Hf O O O O Nb O Nb O Nb O Nb O O O O O O Nb Nb O O O O Mo O O Mo O O O O O", "tags": "00001100111011010101000000110000100001011011001110101111010001100100101011122122111212212221211121221111211112211212122221222111222112221212122111111111111111111111111111111", "positions_angstrom": [[2.664, 7.051, 7.481], [5.564, 3.476, 7.953], [6.219, 0.589, 6.983], [2.446, 10.055, 8.893], [4.208, 4.492, 14.499], [5.64, 8.493, 11.557], [6.163, 3.412, 6.452], [1.375, 8.033, 5.449], [8.229, 10.035, 10.27], [6.78, 6.67, 10.048], [9.881, 8.308, 11.656], [8.824, 4.387, 7.27], [5.663, 4.949, 18.174], [5.036, 4.249, 11.763], [7.292, 1.156, 8.095], [0.554, 5.699, 11.403], [5.41, 6.345, 5.959], [4.143, 7.196, 9.768], [6.736, 7.254, 5.65], [0.246, 10.193, 10.025], [0.376, 8.959, 7.7], [8.032, 5.595, 7.95], [9.531, 3.603, 8.511], [0.558, 3.048, 8.533], [3.46, 4.846, 8.531], [6.916, 9.828, 6.248], [5.779, 0.286, 10.164], [5.023, 9.967, 17.342], [0.179, 8.973, 6.102], [4.008, 6.889, 5.265], [3.392, 2.081, 8.553], [5.607, 4.732, 5.635], [0.126, 4.106, 11.328], [7.649, 8.38, 6.44], [3.836, 6.4, 8.408], [9.908, 4.815, 6.13], [5.872, 1.86, 5.986], [9.613, 9.828, 11.094], [5.21, 6.528, 7.557], [1.277, 7.808, 9.923], [7.917, 3.044, 11.789], [7.77, 8.082, 8.051], [5.413, 7.107, 10.786], [9.399, 6.759, 9.69], [9.162, 8.438, 5.803], [3.307, 0.58, 7.931], [7.97, 6.798, 8.985], [6.518, 3.752, 12.125], [9.004, 4.124, 11.285], [0.934, 4.253, 6.024], [8.582, 5.117, 14.244], [4.21, 3.451, 8.817], [7.277, 0.758, 9.718], [7.844, 9.562, 17.578], [1.116, 9.21, 9.102], [5.499, 10.123, 11.638], [0.987, 2.714, 5.403], [4.558, 3.528, 10.411], [1.383, 4.032, 7.554], [1.86, 5.415, 5.391], [4.829, 0.07, 7.679], [0.913, 3.32, 10.097], [7.754, 2.063, 10.522], [2.594, 0.757, 6.476], [7.766, 3.491, 6.471], [5.044, 5.872, 11.772], [0.278, 0.039, 5.595], [2.464, 6.873, 5.861], [0.715, 0.071, 17.718], [0.528, 1.597, 7.784], [0.053, 7.106, 10.743], [1.073, 1.298, 6.254], [7.965, 6.206, 20.658], [2.888, 5.875, 18.674], [2.822, 5.238, 20.598], [2.557, 8.409, 24.034], [1.087, 8.412, 22.64], [3.477, 3.603, 15.634], [9.058, 8.42, 22.433], [2.559, 1.407, 24.033], [4.857, 6.639, 18.641], [7.366, 10.113, 20.702], [10.456, 5.541, 19.067], [1.412, 10.161, 24.454], [10.101, 7.89, 16.987], [2.558, 4.905, 24.031], [10.475, 3.159, 22.918], [2.568, 8.73, 13.969], [7.812, 4.911, 24.018], [3.856, 6.658, 24.404], [5.221, 6.66, 22.928], [2.23, 8.702, 20.618], [3.855, 10.158, 24.409], [9.717, 0.868, 14.931], [1.398, 8.443, 18.855], [6.622, 1.309, 18.947], [9.058, 1.41, 22.436], [7.968, 4.537, 16.893], [1.09, 4.908, 22.635], [5.219, 10.16, 22.93], [8.067, 1.508, 20.363], [2.379, 7.954, 16.609], [0.888, 10.196, 20.894], [1.691, 0.911, 13.552], [3.804, 8.414, 22.448], [5.273, 3.12, 20.882], [1.644, 6.766, 21.021], [10.15, 2.98, 20.757], [4.899, 8.996, 14.704], [6.334, 8.411, 22.634], [5.222, 3.159, 22.928], [1.033, 6.672, 17.838], [7.848, 3.385, 19.394], [6.336, 1.408, 22.641], [2.884, 0.165, 15.89], [10.477, 6.66, 22.916], [7.882, 8.132, 20.619], [9.109, 6.663, 24.386], [6.666, 10.158, 24.452], [7.811, 8.411, 24.02], [9.062, 4.912, 22.433], [6.416, 3.114, 17.838], [1.411, 3.16, 24.454], [9.107, 10.162, 24.396], [3.808, 1.406, 22.447], [6.392, 7.972, 19.242], [5.774, 9.921, 19.18], [6.735, 2.339, 15.985], [7.813, 1.409, 24.024], [10.473, 10.162, 22.921], [3.856, 3.155, 24.404], [0.843, 1.497, 19.477], [2.726, 9.779, 17.658], [6.336, 4.911, 22.634], [6.666, 3.163, 24.449], [1.414, 6.657, 24.449], [2.689, 0.634, 19.243], [9.106, 3.161, 24.389], [6.361, 8.883, 16.199], [3.808, 4.906, 22.447], [9.1, 4.697, 20.153], [1.09, 1.411, 22.639], [6.668, 6.662, 24.447], [4.781, 0.168, 20.736], [0.434, 3.174, 12.611], [4.041, 1.99, 20.079], [3.477, 5.946, 14.432], [3.388, 0.054, 14.048], [4.465, 2.506, 18.373], [9.691, 9.376, 17.978], [4.11, 3.818, 13.034], [1.673, 3.55, 16.34], [6.57, 0.337, 12.61], [1.173, 2.795, 17.976], [9.454, 8.469, 19.602], [7.298, 10.228, 15.06], [4.01, 10.399, 12.21], [9.438, 0.803, 19.253], [6.804, 1.297, 14.337], [3.54, 7.673, 15.148], [9.836, 0.398, 12.292], [1.178, 5.312, 16.372], [4.542, 6.342, 20.685], [5.767, 4.804, 14.894], [7.451, 5.398, 15.452], [8.291, 2.331, 13.237], [3.848, 8.709, 19.237], [10.493, 1.558, 13.592], [0.644, 2.863, 15.081], [2.484, 3.112, 20.426], [4.92, 7.345, 16.672], [4.896, 1.231, 14.364], [7.429, 7.178, 15.709]]}, "run_times": ["melt and quench of 2 cells with the learned potential PET-MAD, 64 runs (173 atoms): 2,499 to 8,274 s each on 4 vCPUs (AMD EPYC, Intel Xeon).", "r²SCAN relaxation, 127 runs (173 atoms): 129 to 1,338 s each on 16 vCPUs (AMD EPYC, Intel Xeon).", "HSE06 single point, 4 runs (173 atoms): 445 to 1,099 s each on 16 vCPUs (AMD EPYC, Intel Xeon)."]}